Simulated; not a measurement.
{"formula": "La3Cr2C6", "space_group": "P6_3/m", "property": "magnetic ordering temperature, exchange couplings and magnons", "method": {"name": "r²SCAN linear response, with a classical Monte Carlo", "program": "The DFT code and UppASD 6.0.2"}, "notes": ["These values belong to the calculated collinear order, which may well not be the real one, and another order would have others.", "The spins are turned slightly, with all the electrons free to relax, and the energy is mapped on E = −Σ J e·e over pairs of unit vectors, so a positive J favours parallel spins.", "The model leaves out anisotropy, which can hold a collinear order against a small gain.", "The Curie–Weiss temperature is much rougher than an ordering temperature, and can have the wrong sign where couplings compete.", "A coupling's neighbours are the number of such pairs that an atom of its first site has, on average.", "With the same couplings, quantum spins S would have mean-field and Curie–Weiss temperatures (S + 1)/S times as large as these classical ones.", "An element's sites are numbered as they come in the structure.", "The remaining notes are on the crystal's structure and ground state.", "r²SCAN can choose the wrong magnetic order, or give one to a crystal that really has none."], "caution": "Some of these results are doubtful; see the notes after them.", "structure": {"cell": {"a": 8.386, "c": 5.341}, "sites": [["La", "6h", 0.3901, 0.0818, 0.25], ["Cr", "2b", 0, 0, 0], ["Cr", "2c", "1/3", "2/3", 0.25], ["C", "6h", 0.0489, 0.8166, 0.25], ["C", "6h", 0.1504, 0.7291, 0.25]], "relaxed_in": "r²SCAN", "starting_structure": "a guess, made by putting other elements into another crystal's structure, and relaxing or resizing it with learned potentials"}, "values": {"neel_temperature_K": null, "mean_field_temperature_K": null, "curie_weiss_temperature_K": -380, "model_keeps_the_order": false, "magnon_bandwidth_meV": null, "mean_spins_with_what_they_induce_μB": {"Cr1": 2.51}, "chief_couplings": [{"pair": "Cr1–Cr1", "distance_Å": 2.67, "neighbours": 2, "spins": "opposed", "J_meV": 42.7}, {"pair": "Cr1–Cr1", "distance_Å": 5.34, "neighbours": 2, "spins": "parallel", "J_meV": 16.4}, {"pair": "Cr1–Cr1", "distance_Å": 8.39, "neighbours": 6, "spins": "67% opposed", "J_meV": -19.1}, {"pair": "Cr1–Cr1", "distance_Å": 8.8, "neighbours": 12, "spins": "33% opposed", "J_meV": -8.9}, {"pair": "Cr1–Cr1", "distance_Å": 9.94, "neighbours": 12, "spins": "67% opposed", "J_meV": {"from": -3.3, "to": -1.2}}]}, "ground_state": {"method": "r²SCAN", "program": "dft", "energy_above_hull_meV_per_atom": 0, "magnetic_order": "antiferromagnetic"}, "notes_on_the_results": {"notes": ["With all its spins parallel, the crystal lies 107 meV per spin above this order in r²SCAN, which is far more than in the model. So its spins don't follow the model, and none of these values can be relied on.", "In this calculation it is an insulator, with a gap of 0.20 eV. That is judged on a k-mesh, between whose points so narrow a gap may close.", "All of one atom's couplings add up to: Cr1 −42.9 meV. In such a sum each counts as positive where it favours this order. The model fades them out between 7 and 14 Å, and each sum is of the faded ones, though the chief couplings are given whole. Pairs that the crystal's symmetry relates have different couplings in this order, which no Heisenberg model on a rigid lattice would give. The couplings are therefore averaged, and then add up to: Cr1 −38.5 meV. In the model, parallel spins lie 30 meV per spin above this order, with the structure held.", "Cooled in UppASD, the model ends in a spiral or canted state, 130 meV per spin below this order. In that state the Cr1–Cr1 pairs at 2.67 Å that are opposed in this order have a mean cosine of +1.00, and the Cr1–Cr1 pairs at 8.80 Å that are parallel in this order have a mean cosine of −0.50. That is for the averaged couplings. With those that were calculated, a small turn lowers this order's energy markedly, so a canted state or another order may lie lower.", "In a classical Monte Carlo (UppASD) the cooled state orders at 573 K, against 858 K in mean field. Since that state isn't the collinear order that was calculated, neither of its temperatures is given as a value. Couplings from small turns may not hold so far from the calculated order, so they suggest only that turning some spins would lower it. The order's stiffness depends on distant couplings, which fade out of the model between 7 and 14 Å, so the Monte Carlo's figure is rough.", "The response is on a k-mesh of 48 points, with a smearing of 0.05 eV. The DFT code warned that this smearing is too wide for a gap on that mesh, so the couplings may be far from those at 0 K.", "For Cr, Mn, Fe and Ni, r²SCAN's couplings are usually too strong (judging by Alaei et al., arXiv:2504.15764). Classical spins order too low, which partly hides that in the temperature.", "The remaining notes are on the crystal's structure and ground state.", "A non-collinear magnetic order, of which none was calculated, is likely to be lower.", "Calculated moments can open a gap as narrow as this crystal's in one that is really a metal, as r²SCAN's do in TaSe₂, though a real gap may also be wider."]}, "run_times": {"this_property": ["r²SCAN single point (44 atoms, 30 k-points, spin-polarised, light settings): 20 s on 16 vCPUs (AMD EPYC).", "r²SCAN single point with exchange couplings (44 atoms, 48 k-points, spin-polarised): 86 min on 16 vCPUs (Intel Xeon).", "UppASD, classical Heisenberg Monte Carlo temperature scan with the model's ground state (4 spins and 128 couplings per cell, supercells of some thousands of spins): 2.1 min on 2 vCPUs (AMD EPYC).", "Together these used 23 vCPU-hours."]}}